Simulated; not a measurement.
{"formula": "Sr6MgW4O18", "space_group": "P1", "property": "Bader charges", "method": {"name": "r²SCAN+U (U = 3 eV on W), with Bader's analysis of the density", "program": "our DFT code", "known_error": "In our tests on over 100 crystals, our DFT code's and VASP's mean charges of an element differed by 0.01 e in the median, and by about 0.3 e at most, in perchlorates, where our DFT code's match a calculation with all the electrons."}, "notes": ["Sites are numbered by element in the order of the structure's list, and are given only where an element's atoms differ by 0.05 e or more.", "A Bader charge is not an oxidation state: in a salt it's usually smaller, and in an alloy it also counts how the atoms share the space.", "Our own script averages the atoms' charges, and gives any maximum of the density on a bond between two like atoms of a non-metal or metalloid to those atoms.", "The values leave out spin–orbit coupling.", "The remaining notes are on the crystal's structure and ground state.", "A U works against bonds between atoms of Mo or W, and favours moments in their place. There are such bonds in this crystal, whose energy above the hull may therefore be much too high, unless the competing phases have them too.", "In our tests on oxides, the gap in r²SCAN with a U missed measured ones by 0.5 eV on average, and was about as often too wide as too narrow.", "With spin–orbit coupling a gap in r²SCAN+U is usually too narrow, so it needn't be nearer the real one than the gap without."], "caution": "The crystal's structure or ground state is in some doubt; see the notes after the results.", "values": {"mean_charges_e": {"Sr": 1.64, "Mg": 1.76, "W": 2.9, "O": -1.29}, "charges_of_unlike_sites_e": {"W1": 3.1, "W2": 2.68, "W3": 2.69, "W4": 3.12, "O1": -1.25, "O2": -1.33, "O3": -1.16, "O4": -1.31, "O5": -1.19, "O6": -1.32, "O7": -1.23, "O8": -1.24, "O9": -1.3, "O10": -1.31, "O11": -1.36, "O12": -1.41, "O13": -1.36, "O14": -1.29, "O15": -1.19, "O16": -1.33, "O17": -1.36, "O18": -1.27}, "mean_basin_volumes_Å3": {"Sr": 16.9, "Mg": 5.0, "W": 9.5, "O": 15.0}}, "structure": {"cell": {"a": 6.977, "b": 6.936, "c": 8.884, "alpha": 78.72, "beta": 80.02, "gamma": 86.72}, "sites": [["Sr", "1a", 0, 0, 0], ["Sr", "1a", 0.0637, 0.8997, 0.4338], ["Sr", "1a", 0.2715, 0.4899, 0.2417], ["Sr", "1a", 0.4422, 0.1686, 0.6821], ["Sr", "1a", 0.5749, 0.6673, 0.5469], ["Sr", "1a", 0.6758, 0.4129, 0.9401], ["Mg", "1a", 0.7871, 0.553, 0.2281], ["W", "1a", 0.1397, 0.6142, 0.8136], ["W", "1a", 0.5127, 0.9273, 0.1339], ["W", "1a", 0.6306, 0.1252, 0.3152], ["W", "1a", 0.9932, 0.4019, 0.5971], ["O", "1a", 0.0196, 0.6027, 0.0147], ["O", "1a", 0.0611, 0.3166, 0.808], ["O", "1a", 0.1238, 0.2088, 0.5154], ["O", "1a", 0.2197, 0.5712, 0.5735], ["O", "1a", 0.2153, 0.8664, 0.7653], ["O", "1a", 0.2429, 0.8728, 0.1545], ["O", "1a", 0.3804, 0.4973, 0.823], ["O", "1a", 0.6301, 1.0399, 0.9394], ["O", "1a", 0.438, 0.2163, 0.1594], ["O", "1a", 0.4232, 0.922, 0.3783], ["O", "1a", 0.5486, 0.3649, 0.3948], ["O", "1a", 0.5684, 0.6496, 0.1118], ["O", "1a", 0.7607, 0.8628, 0.2313], ["O", "1a", 0.7035, 0.0063, 0.5095], ["O", "1a", 0.7418, 0.3422, 0.6678], ["O", "1a", 0.8421, 0.2534, 0.1813], ["O", "1a", 0.9363, 0.557, 0.4088], ["O", "1a", 0.9056, 0.6513, 0.7209]], "relaxed_in": "r²SCAN+U (U = 3 eV on W)", "starting_structure": "a calculated one from the Materials Project"}, "ground_state": {"method": "r²SCAN+U", "program": "our DFT code", "energy_above_hull_meV_per_atom": 126, "magnetic_order": "none"}, "notes_on_the_results": {"notes": ["The remaining notes are on the crystal's structure and ground state.", "The crystal's relaxation moved far from the starting structure.", "Started from a learned potential's guess instead, DFT relaxes the crystal into another form, with space group P1 and 14.52 Å³ per atom, which is 7 meV per atom lower.", "Another structure of this formula, one from the Materials Project in space group P1 too but with its atoms arranged differently, lies 15 meV per atom below the crystal.", "The lowest calculated mixture of competing phases rests on the fitted energy of W, with which that metal's compounds are usually off by 0.1 eV for each of its atoms, and seldom by over 0.3. Alloys and other metal-rich compounds of W are left out in r²SCAN+U, and one of them might lower the mixture."]}, "run_times": {"this_property": ["Our DFT code, r²SCAN+U single point with Bader charges (29 atoms, 120 k-points): 1.9 min on 16 vCPUs (Intel Xeon)."]}}